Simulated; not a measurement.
{"formula": "BaC2", "space_group": "I4/mmm", "property": "band gap", "method": {"name": "HSE06, without phonons or spin–orbit coupling, but for the values that name the coupling", "program": "dft", "known_error": "In our tests on 150 semiconductors to which it gave 1 to 4 eV, HSE06 missed the measured gap by 0.3 eV on average, and was up to about 1 eV too narrow in ionic ones."}, "notes": ["HSE06's band edges were sought on its k-mesh, at points where the ground state's bands lie at or near their edges, and where its own levels pointed to a narrower gap. So a place that symmetry doesn't fix is usually taken from those bands, and is only rough.", "Coordinates of k are in the reciprocal axes of the conventional cell.", "The remaining notes are on the crystal's structure and ground state.", "A real form can lie above another if it is made at high pressure or temperature. DFT can also misrank two forms, as r²SCAN puts rutile above anatase, and hcp Co above bcc."], "structure": {"cell": {"a": 4.378, "c": 7.243}, "sites": [["Ba", "2a", 0, 0, 0], ["C", "4e", 0, 0, 0.4134]], "relaxed_in": "r²SCAN", "starting_structure": "a calculated one from the Materials Project"}, "values": {"band_gap_eV": 2.87, "gap_type": "indirect", "valence_top_at": "near k = (0.3, 0.03, 0.58)", "conduction_bottom_at": "zone-boundary point k = (0.5, 0.5, 0)", "least_direct_gap_eV": 3.47, "least_direct_gap_at": "zone-boundary point k = (0.5, 0.5, 0)", "band_gap_with_spin_orbit_eV": 2.87}, "ground_state": {"method": "r²SCAN", "program": "dft", "energy_above_hull_meV_per_atom": 51, "band_gap_eV": 1.94, "magnetic_order": "none"}, "notes_on_the_results": {"notes": ["Spin–orbit coupling doesn't change the gap in r²SCAN on this structure, and so is taken not to change HSE06's.", "The remaining notes are on the crystal's structure and ground state.", "Another structure of this formula, one from the Materials Project in space group C2/c, lies 6 meV per atom below the crystal."]}, "run_times": {"this_property": ["HSE06 single point with band energies (3 atoms, 128 k-points, bands at 3 k-points): 7 s on 16 vCPUs (AMD EPYC).", "r²SCAN+SOC single point with band energies (3 atoms, 128 k-points, with a search for the band edges over many further k-points): 11 s on 4 vCPUs (AMD EPYC).", "Together these used 2.6 vCPU-minutes.", "Of these, the runs added for a study of the band edges with spin–orbit coupling (methods run: r²SCAN+SOC) used 44 vCPU-seconds.", "A calculation may also rest on runs that weren't added for it."]}}